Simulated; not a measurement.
{"material": "amorphous SiO₂/largely crystalline HfO₂ with an oxide layer of 50% Sm and 50% Sr", "family": "dipole layers between amorphous silica and largely crystalline hafnia", "design": {"dopant": "Sm", "codopant": "Sr", "share": 50}, "added_cations_1e14_per_cm2": {"Sm": 3.63, "Sr": 3.63}, "method": "Learned potentials made this structure. NEP89 quenched the two films, and PET-MAD relaxed them, and then, with every mass set to 25 u, melted the middle of the stack at 5000 K, held it at 3200 K for 4.5 ps, cooled it to 1400 K in 9 ps and then to 100 K, and relaxed it. r²SCAN in our DFT code at 500 eV (PAW, Γ point, dipole correction) then relaxed it for up to 12 steps, towards 0.12 eV/Å. Atoms tagged 0 stayed where the potentials put them, and those tagged 2 moved as one body. The undoped stacks' and crystalline oxides' values were calculated beforehand in our DFT code, with the same PAW files. A threshold shift is the vacuum step of a blank, which is the same stack with a layer of HfO₂, less this stack's. The learned potential is poor for open 4f shells, so it melted Y in place of Sm, and only the DFT relaxation tells the two apart. There Sm is trivalent, with its 4f electrons held in the core, so their levels are left out of the gap.", "check_against_measurements": "This method missed its check: for six elements, differences between mean shifts were 0.32 V off, where 0.25 was allowed and predicting no change gives 0.44. That supports a large change's direction, and not its size. The other quantities are unchecked. No measured shift was compared for Sm. Measured with Sr alone, in other stacks: the most negative of five caps of unknown dose (Kirsch et al., Applied Physics Letters, 2008), whose shifts were 0.25 to 0.6 V in size (Sivasubramani et al., VLSI Symposium 2007).", "limits": "There is no silicon channel, gate metal or fixed charge, and the layer was put at the interface by hand. The potentials have no explicit long-range electrostatics. PET-MAD's energies favour large dipoles more than r²SCAN's do, so it probably exaggerates differences between layers. The slab's free faces can set its gap. The melt's height is fixed by an assumed volume for each oxide, which the added thickness mostly repeats.", "note": "This is one small glass. Its step scatters from glass to glass by 0.6 to 1.2 V, depending on the layer, so only the mean of many is a prediction. A state's shares are as our DFT code divides it among the atoms, and another division would give other shares.", "caution": "Some of these results are doubtful; see the notes after them.", "zero_of_the_shifts": "The blank only adds HfO₂ to HfO₂, which should shift nothing, yet its vacuum step lies 0.26 ± 0.05 V from that of the stack with no layer, for an unknown cause. So the zero of these shifts is unsure by about that much, and those from the blank were mostly more negative than the measured ones.", "threshold_shift_of_all_cells_V": {"mean": -0.923, "standard_error": 0.067, "cells": 128, "mean_from_the_stack_with_no_layer": -0.659}, "r2SCAN": {"vacuum_step_hafnia_less_silica_eV": 0.168, "slab_gap_eV": 4.1, "highest_filled_state_shares": {"O": 0.95, "Si": 0.0, "Hf": 0.04, "Sm": 0.0, "Sr": 0.0}, "lowest_empty_state_shares": {"O": 0.67, "Si": 0.15, "Hf": 0.09, "Sm": 0.02, "Sr": 0.07}, "threshold_shift_V": -1.79, "largest_force_left_eV_per_angstrom": 0.102, "dopants": {"Sm": {"effective_coordination_number": 5.93, "oxygen_bond_angstrom": 2.341, "share_of_its_oxygens_on_Si": 0.21, "share_of_its_oxygens_on_Hf": 0.79}, "Sr": {"effective_coordination_number": 5.07, "oxygen_bond_angstrom": 2.552, "share_of_its_oxygens_on_Si": 0.16, "share_of_its_oxygens_on_Hf": 0.89}}, "Si_O_Si_bridges": 45, "oxygens_on_one_Si": 6, "O_O_bonds": 0}, "structure_from_the_learned_potentials": {"cell_angstrom": [10.5, 10.5, 29.0], "elements": "O Si O Si O O O Si Si Si Si O O O O O O O Si O O O O O O O O Si Si O O O Si Si Si Si O O O O O Si O Si Si O O Si O O O Si Si Si O O Si O O O O O O O O O O Si Si O O Si O O O O Hf O Hf O Hf O O O O O O O Hf O O O O Hf O Hf Hf Hf Hf Hf O O O O O O O O Hf Hf O O O O O O O O Hf Hf O O Hf O Hf O O Hf O Hf O Hf O O Hf O Hf O Hf Hf O Hf O O Sm O Sm Sr Sr O O Sm Sr O O O Sr O Sm O O O", "tags": "111000110111011110001100110111010010110011110001111000000001000001000001122112111111121221121221221122221211112111222112122222222112112122121122111111111111111111", "positions_angstrom": [[8.101, 5.646, 12.584], [2.063, 2.102, 12.035], [6.756, 2.177, 10.178], [8.991, 2.382, 6.392], [5.299, 9.043, 7.291], [9.316, 6.219, 5.306], [2.312, 0.694, 12.795], [9.632, 1.384, 11.323], [4.609, 7.704, 7.874], [0.629, 5.253, 10.374], [6.87, 2.275, 11.812], [1.751, 10.249, 10.136], [9.418, 9.768, 7.653], [0.534, 2.162, 11.354], [7.34, 5.253, 9.98], [1.493, 6.619, 10.563], [4.101, 5.308, 9.758], [3.86, 3.095, 8.179], [1.38, 1.75, 6.75], [6.755, 5.609, 5.298], [2.279, 3.187, 13.187], [4.82, 7.764, 9.473], [10.026, 8.776, 5.304], [5.055, 3.831, 6.039], [6.401, 3.792, 12.075], [9.03, 1.064, 9.831], [8.08, 2.36, 7.745], [4.559, 6.622, 10.602], [9.668, 5.756, 13.078], [9.84, 7.368, 13.239], [10.437, 7.407, 7.503], [8.481, 2.106, 12.185], [5.292, 5.45, 5.972], [2.692, 6.386, 6.322], [2.633, 0.921, 9.444], [8.342, 5.941, 8.931], [5.759, 6.307, 11.621], [9.851, 5.557, 9.444], [0.071, 2.704, 6.664], [8.96, 0.892, 5.687], [1.751, 4.254, 9.661], [2.033, 7.188, 11.979], [10.495, 4.97, 11.858], [0.622, 9.496, 10.99], [9.948, 10.167, 6.155], [8.339, 5.241, 7.49], [8.464, 3.611, 5.472], [7.645, 1.465, 9.03], [10.028, 10.361, 11.911], [1.398, 8.68, 12.133], [6.066, 1.167, 12.632], [4.161, 2.634, 6.657], [5.199, 0.071, 7.806], [8.218, 5.172, 5.872], [0.951, 0.298, 6.152], [2.693, 2.35, 5.985], [10.4, 7.28, 5.872], [2.547, 5.174, 7.416], [3.906, 0.121, 8.784], [10.246, 8.666, 9.937], [8.208, 7.57, 8.772], [5.4, 6.366, 7.338], [3.919, 6.022, 5.288], [6.625, 0.3, 8.513], [1.715, 1.569, 8.314], [3.051, 1.916, 10.668], [4.995, 1.237, 6.68], [9.597, 8.398, 8.503], [3.162, 4.442, 8.743], [3.12, 7.67, 7.216], [1.366, 6.71, 5.471], [6.958, 5.218, 11.571], [7.69, 5.176, 16.409], [1.777, 9.61, 23.707], [1.778, 6.112, 23.712], [8.863, 1.292, 17.578], [4.181, 4.255, 19.557], [1.775, 2.609, 23.708], [6.173, 0.478, 14.711], [0.178, 6.094, 20.108], [8.36, 9.952, 16.76], [3.336, 6.125, 18.978], [5.229, 2.6, 20.088], [8.619, 6.449, 18.662], [8.379, 0.079, 14.721], [4.182, 4.362, 21.698], [9.855, 5.028, 14.524], [9.431, 4.367, 21.697], [2.928, 7.86, 23.283], [5.448, 9.603, 20.032], [0.469, 9.644, 20.055], [9.435, 7.86, 21.698], [3.199, 7.003, 15.825], [2.924, 0.86, 23.28], [6.702, 0.862, 21.895], [2.348, 7.094, 17.546], [0.342, 9.61, 22.178], [5.592, 6.111, 22.182], [4.768, 7.81, 19.382], [9.88, 7.906, 19.479], [9.428, 0.866, 21.695], [1.457, 4.362, 21.893], [9.468, 9.614, 23.646], [9.466, 2.614, 23.648], [5.232, 4.173, 17.728], [9.47, 6.112, 23.654], [1.195, 1.17, 18.061], [7.63, 3.965, 19.223], [9.818, 9.208, 14.109], [9.449, 4.464, 19.596], [6.706, 4.363, 21.892], [10.369, 2.64, 20.003], [0.441, 2.501, 15.718], [1.388, 5.333, 16.772], [4.178, 0.861, 21.698], [7.029, 6.111, 23.711], [4.219, 9.612, 23.656], [3.246, 8.713, 18.464], [5.007, 3.288, 15.877], [8.173, 0.862, 23.28], [4.69, 4.801, 14.759], [4.219, 6.109, 23.651], [8.178, 7.861, 23.282], [1.462, 7.861, 21.892], [2.924, 4.359, 23.282], [7.026, 2.614, 23.709], [6.709, 7.86, 21.894], [5.588, 2.613, 22.182], [7.028, 9.61, 23.708], [10.149, 0.809, 19.143], [4.423, 1.373, 15.157], [5.59, 9.61, 22.183], [8.743, 9.536, 18.757], [9.029, 8.274, 15.777], [0.339, 2.612, 22.179], [2.935, 3.159, 16.177], [8.176, 4.362, 23.281], [1.453, 0.861, 21.891], [1.348, 3.266, 17.433], [0.341, 6.112, 22.182], [2.592, 3.264, 19.04], [6.809, 5.522, 18.174], [4.184, 7.867, 21.701], [4.216, 2.611, 23.65], [2.107, 1.307, 14.908], [1.891, 6.33, 13.256], [2.479, 5.02, 14.781], [6.722, 1.045, 19.195], [3.078, 0.481, 19.558], [5.444, 9.301, 14.02], [6.814, 2.453, 15.434], [8.85, 3.128, 15.89], [5.469, 7.196, 15.268], [9.935, 4.065, 17.67], [5.866, 7.308, 17.776], [0.815, 9.961, 14.941], [4.266, 9.952, 12.08], [0.421, 7.729, 17.8], [9.708, 6.227, 16.506], [6.483, 10.275, 16.69], [3.61, 7.466, 11.624], [5.639, 5.96, 20.046]]}, "structure_after_r2SCAN": {"cell_angstrom": [10.5, 10.5, 29.0], "elements": "O Si O Si O O O Si Si Si Si O O O O O O O Si O O O O O O O O Si Si O O O Si Si Si Si O O O O O Si O Si Si O O Si O O O Si Si Si O O Si O O O O O O O O O O Si Si O O Si O O O O Hf O Hf O Hf O O O O O O O Hf O O O O Hf O Hf Hf Hf Hf Hf O O O O O O O O Hf Hf O O O O O O O O Hf Hf O O Hf O Hf O O Hf O Hf O Hf O O Hf O Hf O Hf Hf O Hf O O Sm O Sm Sr Sr O O Sm Sr O O O Sr O Sm O O O", "tags": "111000110111011110001100110111010010110011110001111000000001000001000001122112111111121221121221221122221211112111222112122222222112112122121122111111111111111111", "positions_angstrom": [[8.043, 5.462, 12.56], [2.152, 2.163, 12.004], [6.777, 2.174, 10.142], [8.991, 2.382, 6.392], [5.299, 9.043, 7.291], [9.316, 6.219, 5.306], [2.402, 0.841, 12.912], [9.66, 1.399, 11.307], [4.609, 7.704, 7.874], [0.631, 5.204, 10.308], [6.87, 2.239, 11.774], [1.757, 10.2, 10.1], [9.418, 9.768, 7.653], [0.589, 2.108, 11.36], [7.322, 5.238, 9.951], [1.464, 6.572, 10.59], [4.087, 5.307, 9.752], [3.86, 3.095, 8.179], [1.38, 1.75, 6.75], [6.755, 5.609, 5.298], [2.527, 3.53, 12.661], [4.772, 7.762, 9.482], [10.026, 8.776, 5.304], [5.055, 3.831, 6.039], [6.286, 3.725, 11.988], [9.062, 1.073, 9.808], [8.08, 2.36, 7.745], [4.506, 6.619, 10.616], [9.648, 5.589, 12.909], [9.771, 7.207, 12.924], [10.437, 7.407, 7.503], [8.497, 2.143, 12.142], [5.292, 5.45, 5.972], [2.692, 6.386, 6.322], [2.63, 0.89, 9.43], [8.342, 5.941, 8.931], [5.727, 6.278, 11.602], [9.863, 5.575, 9.387], [0.071, 2.704, 6.664], [8.96, 0.892, 5.687], [1.74, 4.22, 9.592], [1.96, 7.168, 12.012], [10.45, 4.795, 11.714], [0.61, 9.499, 10.953], [9.948, 10.167, 6.155], [8.339, 5.241, 7.49], [8.464, 3.611, 5.472], [7.664, 1.451, 9.021], [10.018, 10.353, 11.867], [1.347, 8.692, 12.132], [6.124, 1.07, 12.552], [4.161, 2.634, 6.657], [5.199, 0.071, 7.806], [8.218, 5.172, 5.872], [0.951, 0.298, 6.152], [2.693, 2.35, 5.985], [10.4, 7.28, 5.872], [2.547, 5.174, 7.416], [3.906, 0.121, 8.784], [10.243, 8.638, 9.931], [8.208, 7.57, 8.772], [5.4, 6.366, 7.338], [3.919, 6.022, 5.288], [6.625, 0.3, 8.513], [1.715, 1.569, 8.314], [3.099, 1.831, 10.64], [4.995, 1.237, 6.68], [9.597, 8.398, 8.503], [3.162, 4.442, 8.743], [3.12, 7.67, 7.216], [1.366, 6.71, 5.471], [6.887, 5.144, 11.528], [7.921, 4.979, 16.18], [2.124, 9.386, 23.426], [2.125, 5.888, 23.43], [9.268, 1.061, 17.301], [4.488, 4.069, 19.31], [2.122, 2.385, 23.426], [6.399, 0.251, 14.612], [0.536, 5.864, 19.817], [8.653, 9.718, 16.564], [3.667, 5.955, 18.687], [5.52, 2.365, 19.783], [8.931, 6.23, 18.459], [8.587, -0.078, 14.526], [4.529, 4.138, 21.416], [9.946, 4.824, 14.293], [9.779, 4.143, 21.415], [3.275, 7.636, 23.002], [5.815, 9.404, 19.754], [0.829, 9.416, 19.771], [9.782, 7.635, 21.417], [3.626, 6.885, 15.574], [3.272, 0.636, 22.999], [7.05, 0.638, 21.613], [2.71, 6.957, 17.261], [0.689, 9.386, 21.896], [5.94, 5.887, 21.901], [5.103, 7.629, 19.111], [10.233, 7.687, 19.237], [9.776, 0.642, 21.414], [1.804, 4.138, 21.612], [9.815, 9.39, 23.364], [9.813, 2.39, 23.366], [5.542, 3.98, 17.511], [9.817, 5.887, 23.372], [1.629, 0.927, 17.667], [7.964, 3.713, 18.96], [9.905, 8.997, 13.877], [9.777, 4.241, 19.332], [7.054, 4.139, 21.61], [10.734, 2.398, 19.668], [0.799, 2.345, 15.467], [1.74, 5.187, 16.52], [4.525, 0.637, 21.416], [7.376, 5.887, 23.429], [4.566, 9.388, 23.374], [3.61, 8.566, 18.167], [5.28, 3.085, 15.708], [8.521, 0.638, 22.998], [5.08, 4.589, 14.555], [4.566, 5.885, 23.37], [8.525, 7.637, 23.0], [1.809, 7.637, 21.61], [3.272, 4.135, 23.0], [7.373, 2.389, 23.427], [7.056, 7.636, 21.612], [5.936, 2.389, 21.9], [7.375, 9.386, 23.427], [10.586, 0.572, 18.806], [4.665, 1.048, 15.207], [5.937, 9.386, 21.901], [9.089, 9.32, 18.522], [9.031, 8.028, 15.476], [0.686, 2.388, 21.897], [3.241, 2.99, 15.934], [8.523, 4.138, 23.0], [1.8, 0.637, 21.61], [1.674, 3.189, 17.174], [0.688, 5.888, 21.9], [2.895, 3.088, 18.78], [7.126, 5.317, 17.965], [4.531, 7.643, 21.419], [4.563, 2.387, 23.368], [2.313, 0.754, 15.213], [1.738, 6.41, 13.336], [2.84, 4.877, 14.48], [7.169, 0.878, 19.018], [3.579, 0.384, 19.243], [5.7, 9.109, 13.812], [7.024, 2.228, 15.157], [9.11, 2.912, 15.588], [5.956, 6.949, 15.02], [10.254, 3.907, 17.399], [6.232, 7.118, 17.535], [0.842, 9.534, 14.951], [4.299, 9.95, 12.103], [0.759, 7.577, 17.539], [9.999, 6.06, 16.255], [6.795, 10.104, 16.572], [3.549, 7.428, 11.655], [5.952, 5.747, 19.776]]}, "notes_on_the_results": {"known_limit": "Where our DFT code holds a lanthanide's 4f shell in the core, it uses pslibrary's PAW files with an added f projector. That projector was set by agreement with VASP, so a repeat in VASP isn't wholly independent. "}, "run_times": ["melt and quench of 2 cells with the learned potential PET-MAD, 64 runs (162 atoms): 2,085 to 5,682 s each on 4 vCPUs (AMD EPYC, Intel Xeon).", "r²SCAN relaxation in our DFT code, 128 runs (162 atoms): 158 to 825 s each on 16 vCPUs (AMD EPYC, Intel Xeon).", "HSE06 single point in our DFT code, 4 runs (162 atoms): 717 to 1,024 s each on 16 vCPUs (Intel Xeon)."]}